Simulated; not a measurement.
{"formula": "Ba5Nb2O10", "space_group": "Cmc2_1", "property": "large polarons", "method": {"name": "r²SCAN, by Fröhlich's model and Feynman's solution of it, from the band masses, the Born charges and the vibrations at Γ", "program": "dft", "known_error": "In our tests on six simple semiconductors and halides, the electrons' coupling lay within 20% of the value that follows from measurements in five (listed by Devreese, arXiv:cond-mat/0004497) and was half of it in CuCl (whose measured phonon we took from memory), and holes, edges of d or f bands and compounds of Pb, Bi or Po weren't tested."}, "notes": ["The remaining notes are on the crystal's structure and ground state.", "In a wide-gap oxide of Ti, V, Nb, Ta, Mo or W, the gap in r²SCAN is typically 0 to 15% below the measured edge of absorption, by our tests."], "caution": "Some of these results are doubtful; see the notes after them.", "values": {"electron_frohlich_coupling": null, "electron_polaron_binding_meV": null, "electron_polaron_mass_m_e": null, "hole_frohlich_coupling": null, "hole_polaron_binding_meV": null, "hole_polaron_mass_m_e": null, "mean_longitudinal_polar_phonon_meV": null}, "structure": {"cell": {"a": 6.045, "b": 10.603, "c": 18.197}, "sites": [["Ba", "4a", 0, 0.0038, 0], ["Ba", "4a", 0, 0.0047, 0.2302], ["Ba", "4a", 0, 0.3111, 0.3874], ["Ba", "4a", 0, 0.3245, 0.6139], ["Ba", "4a", 0, 0.3477, 0.8425], ["Nb", "4a", 0, 0.3356, 0.0355], ["Nb", "4a", 0, 0.3407, 0.1967], ["O", "4a", 0, 0.071, 0.366], ["O", "4a", 0, 0.193, 0.1272], ["O", "4a", 0, 0.4769, 0.9734], ["O", "4a", 0, 0.4874, 0.7332], ["O", "8b", 0.2218, 0.407, 0.1109], ["O", "8b", 0.2289, 0.2373, 0.9904], ["O", "8b", 0.2398, 0.2847, 0.2549]], "relaxed_in": "r²SCAN", "starting_structure": "a calculated one from the Alexandria database"}, "ground_state": {"method": "r²SCAN", "program": "dft", "energy_above_hull_meV_per_atom": 17, "magnetic_order": "none"}, "notes_on_the_results": {"notes": ["A vibration at Γ is imaginary, at 77i cm⁻¹, so the crystal would distort. That vibration's kinetic energy is 61% O and 37% Ba. The model can't be solved with that vibration. ε∞, which doesn't depend on the vibrations, is 4.06."]}, "run_times": {"this_property": ["r²SCAN DFPT Γ-point phonons, permittivity and Born charges with their ground state (34 atoms, 24 k-points, further k-points of its own for the field's response): 5.6 min on 16 vCPUs (Intel Xeon).", "r²SCAN single point with band energies, 5 runs (34 atoms, 24 k-points): from 14 s (bands at 5 k-points) to 2.1 min (bands at 99 k-points) on 16 vCPUs (Intel Xeon), summing to 3.9 min.", "r²SCAN single point with band energies (34 atoms, 24 k-points, bands at 1 k-point): 47 s on 4 vCPUs (Intel Xeon).", "Together these used 2.6 vCPU-hours."]}}